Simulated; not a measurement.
{"formula": "MgTiIrGa", "space_group": "F-43m", "property": "relaxed structure and formation energy", "method": {"name": "r²SCAN", "program": "our DFT code", "known_error": "On alloys and other crystals with few anions or none in our tests, it missed measured formation enthalpies by 0.05 eV per atom and volumes by 1.5% on average. Its competing phases and elements may have used any of our builds. Put on one zero, their energies agreed within 0.13 meV per atom in nine of ten, but about one magnetic run in fifty ended in another state."}, "notes": ["A learned potential took the relaxation's first steps, and DFT finished it. No distortion of lower symmetry was looked for, except any that an order of spins or orbitals brings, so the crystal may be unstable against one.", "The values with spin–orbit coupling rest on a further run, with no atom moved. All the others leave it out.", "The hull is built from a list of measured and predicted phases of these elements, in the same method. Most of those were relaxed by a learned potential and then loosely by DFT, which in a few left the potential's cell as it was.", "In our tests the cohesive energies of 22 transition metals missed by 0.4 eV per atom on average, and a compound carries its elements' errors in proportion.", "Our list of phases has no other structure of this formula, so none was compared.", "In an intermetallic compound, boride, carbide or silicide of a transition metal, the gap in r²SCAN can be too wide as well as too narrow."], "values": {"formation_energy_eV_per_atom": -0.635, "energy_above_hull_meV_per_atom": 18, "cohesive_energy_eV_per_atom": 4.72, "band_gap_eV": 1.24, "gap_is_direct": false, "least_direct_gap_eV": 1.38, "density_g_per_cm3": 9.3, "volume_Å3_per_atom": 14.91, "magnetic_order": "none", "formation_energy_with_spin_orbit_eV_per_atom": -0.63, "band_gap_with_spin_orbit_eV": 1.16, "least_direct_gap_with_spin_orbit_eV": 1.31, "dimensions_of_bonding": 3, "is_polar": false, "nearest_neighbours_Å": {"Mg–Ga": 2.69, "Mg–Ti": 2.69, "Ti–Ir": 2.69}, "neighbours": {"Mg": "4 Ti at 2.69 Å, 4 Ga at 2.69 Å and 6 Ir at 3.10 Å", "Ti": "4 Mg at 2.69 Å, 4 Ir at 2.69 Å and 6 Ga at 3.10 Å", "Ir": "4 Ti at 2.69 Å, 4 Ga at 2.69 Å and 6 Mg at 3.10 Å", "Ga": "4 Mg at 2.69 Å, 4 Ir at 2.69 Å and 6 Ti at 3.10 Å"}, "lowest_mixture_of_other_formulas": [{"formula": "TiIrGa", "space_group": "P-62m", "share_of_atoms": 0.631, "formation_energy_eV_per_atom": -0.865, "structure_is_from": "Alexandria"}, {"formula": "Mg44Ir7", "space_group": "F-43m", "share_of_atoms": 0.29, "formation_energy_eV_per_atom": -0.228, "structure_is_from": "the Materials Project"}, {"formula": "TiGa", "space_group": "P4/mmm", "share_of_atoms": 0.08, "formation_energy_eV_per_atom": -0.527, "structure_is_from": "the Materials Project"}], "energy_above_that_mixture_meV_per_atom": 18}, "structure": {"cell": {"a": 6.202}, "sites": [["Mg", "4a", 0, 0, 0], ["Ti", "4c", 0.25, 0.25, 0.25], ["Ir", "4b", 0.5, 0.5, 0.5], ["Ga", "4d", 0.75, 0.75, 0.75]], "relaxed_in": "r²SCAN", "before_relaxation": {"source": "a calculated one from the Open Quantum Materials Database", "space_group": "F-43m", "cell": {"a": 6.237}, "sites": [["Mg", "4a", 0, 0, 0], ["Ti", "4c", 0.25, 0.25, 0.25], ["Ir", "4b", 0.5, 0.5, 0.5], ["Ga", "4d", 0.75, 0.75, 0.75]]}}, "repeats": [{"of": "relaxation and ground state", "report": ["VASP relaxed MgTiIrGa again in r²SCAN, from our DFT code's structure but with its own starting spins, with VASP's own PAW files and energies of the elements. Our DFT code's values are in brackets.", "It has space group F-43m, with a = 6.200 Å (6.202 Å).", "Formation energy: −0.641 eV per atom (−0.635).", "Volume: 14.90 Å³ per atom (14.91).", "Gap: 1.24 eV (1.24)."], "run_times": {"this_calculation": ["The learned potential PET-OMat, finite-difference Hessian to precondition DFT's relaxation (4 atoms): 9 s on 4 vCPUs (Intel Xeon)."]}}], "notes_on_the_results": {"notes": ["The formation energy is relative to hcp Mg, ω-Ti (lower in r²SCAN than its usual form), fcc Ir and α-Ga.", "No moments survive from a start with parallel spins.", "The band gap is indirect, from L to a point near k = (0.62, 0.62, 0). The least direct gap lies at L. Here k is in the reciprocal axes of the conventional cell."]}, "run_times": {"relaxation_and_ground_state": ["The learned potential PET-MAD, first guess at the structure, which DFT may not use (4 atoms): 7 s on 4 vCPUs (Intel Xeon).", "Our DFT code, r²SCAN single point, 3 runs (4 atoms): from 4 s (5×5×5 k-mesh) to 8 s (5×5×5 k-mesh, spin-polarised) on 4 vCPUs (AMD EPYC), summing to 19 s.", "Our DFT code, r²SCAN relaxation (4 atoms, 5×5×5 k-mesh, 5 steps): 8 s on 4 vCPUs (AMD EPYC).", "Our DFT code, r²SCAN single point with band energies, 2 runs (4 atoms, 6×6×6 k-mesh): 6 s (bands at 16 k-points) and 8 s (bands at 47 k-points) on 4 vCPUs (AMD EPYC).", "Our DFT code, r²SCAN+SOC single point with band energies (4 atoms, 5×5×5 k-mesh, bands at 8 k-points): 7 s on 4 vCPUs (AMD EPYC).", "Together these used 3.7 vCPU-minutes."]}}